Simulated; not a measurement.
{"formula": "SrHf0.75Ru0.25O3", "space_group": "I4/mcm", "property": "random alloy", "of": {"alloy": "SrHf1-xRuxO3", "x": 0.25}, "method": {"name": "r²SCAN on a special quasirandom cell of 80 atoms, at 0 K and without the entropy of mixing; the gap is HSE06's without spin–orbit coupling, from that cell's highest filled level to its lowest empty one", "program": "The DFT code, and icet 4.0 for the arrangement", "known_error": "In our one test on a magnet of a 4d or 5d metal HSE06's gap was about 2 eV wider than the measured one, and in 44 magnetic insulators of 3d metals it missed by 0.7 eV on average."}, "notes": ["The gap is that of one small arrangement, whose outermost levels may lie on a few atoms, so it can differ in a larger cell.", "In our tests two codes' mixing energies differed by up to 1.3 meV per atom, which here would be 0.03 eV in the interaction parameter.", "Without a U, r²SCAN's gap in a compound with moments on an open d shell can be several times too narrow, or missing.", "HSE06 can hold up the moments of an open d shell, and open a false gap in a compound that is really a metal, or make a real gap far too wide.", "r²SCAN can choose the wrong magnetic order for an end member, or give one to a crystal that really has none.", "Spin–orbit coupling is left out, though it is strong on Ru, and can change or remove the moments, and with them the order and any gap.", "The cell holds only 4 Ru atoms, so it is a rough stand-in for a random alloy.", "The distances are means over each shared site's 6 nearest atoms in the structure that is given, and leave out any bond that the cell has formed since.", "The formation energy is relative to fcc Sr (ferromagnetic in r²SCAN, unlike the real metal; the moments lower that metal by about 8 meV per Sr atom), hcp Hf, hcp Ru and O₂ molecules."], "caution": "Some of these results are doubtful; see the notes after them.", "values": {"band_gap_eV": 1.34, "mixing_energy_meV_per_atom": -2.1, "interaction_parameter_eV_per_shared_site": -0.056, "formation_energy_eV_per_atom": -3.247, "net_spin_moment_μB_per_atom": 0.1, "mean_sizes_of_spin_moments_in_atomic_spheres_μB": {"Ru": 1.13}, "density_g_per_cm3": 7.38, "volume_Å3_per_atom": 13.27, "volume_above_vegards_law_percent": -0.1, "mean_lengths_of_the_given_structures_bonds_Å": {"Hf–O": 2.07, "Ru–O": 2.01}}, "structure": {"cell": {"a": 5.723, "c": 8.101}, "sites": [["Sr", "4b", 0, 0.5, 0.25], [{"Hf": 0.75, "Ru": 0.25}, "4c", 0, 0, 0], ["O", "4a", 0, 0, 0.25], ["O", "8h", 0.2188, 0.7188, 0]], "relaxed_in": "r²SCAN", "starting_structure": "one between the relaxed SrHfO3 and SrRuO3, both begun in the structure of SrHfO3, which is a calculated one from the Materials Project"}, "ground_state": {"method": "r²SCAN", "program": "dft", "energy_above_hull_meV_per_atom": 4}, "notes_on_the_results": {"notes": ["The cell didn't keep the structure that is given, since the atoms of one kind of site moved 0.27 Å together, so its values are those of a distorted form.", "By a learned potential, SrHfO3 would distort in this structure and gain 6 meV per atom. Its energy and volume leave that out, while the alloy's cell was free to distort, so the mixing energy may be too low, and the departure from Vegard's law may be the distortion's.", "By a learned potential, SrRuO3 would distort in this structure and gain 6 meV per atom. Its energy and volume leave that out, while the alloy's cell was free to distort, so the mixing energy may be too low, and the departure from Vegard's law may be the distortion's.", "Among measured and predicted phases the hull is of SrHfO3 (Pnma) and SrRuO3 (Pnma), and lies 6 meV per atom below the end members in this structure, from which the mixing energy is taken.", "The cell's spins were started in the ferromagnetic order that was found for SrRuO3. No other start was tried, so a lower state may exist, and a real alloy's spins may be disordered. The mixing energy is taken from each end member's own lowest state, which for SrHfO3 has no moments.", "The structure is the supercell's average, in SrHfO3's symmetry, and the atoms lie up to 0.45 Å from its sites. A learned potential took the relaxation's first steps, and DFT finished it."]}, "run_times": {"this_property": ["r²SCAN single point, 3 runs (10 atoms): from 6 s (75 k-points) to 22 s (75 k-points, spin-polarised) on 4 vCPUs, summing to 44 s.", "r²SCAN relaxation (10 atoms, 75 k-points, 5 steps): 9 s on 4 vCPUs (Intel Xeon Platinum 8488C).", "r²SCAN single point with band energies, 2 runs (10 atoms, 75 k-points): 4 s (bands at 17 k-points) and 6 s (bands at 60 k-points) on 4 vCPUs (AMD EPYC 9R45).", "r²SCAN+SOC single point with band energies, 2 runs (10 atoms, 75 k-points): 19 s (bands at 10 k-points) and 26 s (with a search for the band edges over many further k-points) on 4 vCPUs (Intel Xeon).", "The learned potential PET-MAD, first guess at the structure, which DFT may not use (10 atoms): 11 s on 4 vCPUs (AMD EPYC).", "r²SCAN single point, 10 runs: from 5 s (10 atoms, 144 k-points, light settings) to 18 s (10 atoms, 9×9×9 k-mesh, spin-polarised) on 4 vCPUs (AMD EPYC), summing to 1.8 min.", "r²SCAN single point, 5 runs (spin-polarised): from 11 s (20 atoms, 108 k-points, light settings) to 14 min (80 atoms, 108 k-points) on 16 vCPUs (AMD EPYC), summing to 15 min.", "r²SCAN relaxation, 7 runs (spin-polarised): from 12 s (10 atoms, 7×7×7 k-mesh, 7 steps) to 15 min (80 atoms, 48 k-points, 7 steps) on 16 vCPUs (AMD EPYC), summing to 18 min.", "r²SCAN single point with band energies, 4 runs (spin-polarised): from 16 s (10 atoms, 9×9×9 k-mesh, bands at 163 k-points) to 23 min (80 atoms, 108 k-points, bands at 120 k-points) on 16 vCPUs (AMD EPYC), summing to 61 min.", "r²SCAN single point with band energies (10 atoms, 9×9×9 k-mesh, bands at 3 k-points, spin-polarised): 18 s on 4 vCPUs (AMD EPYC).", "The learned potential PET-OMat, relaxations of the shaken end members, with the choice of their supercell (80 atoms): 86 s on 4 vCPUs (AMD EPYC).", "icet and the learned potential PET-OMat, search for a special quasirandom structure, and its relaxation to start DFT from (80 atoms): 53 s on 4 vCPUs (AMD EPYC).", "HSE06 single point with band energies (80 atoms, 4 k-points, bands at 3 k-points, spin-polarised): 4.8 min on 32 vCPUs (AMD EPYC).", "Together these used 28 vCPU-hours.", "Of these, the runs added for a random alloy's supercell (methods run: r²SCAN, a learned potential, HSE06) used 28 vCPU-hours.", "A calculation may also rest on runs that weren't added for it.", "Its runs, timed or not, include those on its pure end members."]}}